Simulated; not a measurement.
{"formula": "La2Ni3", "space_group": "Cmcm", "property": "Bader charges", "method": {"name": "r²SCAN, with Bader's analysis of the density", "program": "our DFT code", "known_error": "In our tests on over 100 crystals, our DFT code's and VASP's mean charges of an element differed by 0.01 e in the median, and by about 0.3 e at most, in perchlorates, where our DFT code's match a calculation with all the electrons."}, "notes": ["Sites are numbered by element in the order of the structure's list, and are given only where an element's atoms differ by 0.05 e or more.", "A Bader charge is not an oxidation state: in a salt it's usually smaller, and in an alloy it also counts how the atoms share the space.", "Our own script averages the atoms' charges, and gives any maximum of the density on a bond between two like atoms of a non-metal or metalloid to those atoms.", "Electrons between the atoms, as in an electride, count as an atom's unless the density has a maximum there."], "caution": "The crystal's structure or ground state is in some doubt; see the notes after the results.", "structure": {"cell": {"a": 4.022, "b": 25.275, "c": 4.061}, "sites": [["La", "4c", 0, 0.0686, 0.25], ["La", "4c", 0, 0.8017, 0.25], ["Ni", "4c", 0, 0.3838, 0.25], ["Ni", "4c", 0, 0.4766, 0.25], ["Ni", "4c", 0, 0.6691, 0.25]], "relaxed_in": "r²SCAN", "starting_structure": "a calculated one from the Alexandria database"}, "values": {"mean_charges_e": {"La": 1.28, "Ni": -0.85}, "charges_of_unlike_sites_e": {"La1": 1.41, "La2": 1.14, "Ni1": -0.77, "Ni2": -0.73, "Ni3": -1.06}, "mean_basin_volumes_Å3": {"La": 23.2, "Ni": 18.9}}, "ground_state": {"method": "r²SCAN", "program": "our DFT code", "energy_above_hull_meV_per_atom": 12, "magnetic_order": "antiferromagnetic", "kind_of_order_is_decided_in_this_method": false}, "notes_on_the_results": {"notes": ["The remaining notes are on the crystal's structure and ground state.", "Another structure of this formula, a measured one (COD 1540869) in space group Cmce, lies 9 meV per atom below the crystal.", "The magnetic order is undecided, since the lowest states are too close to rank with confidence. DFT often gives a metal weak moments that the real one lacks, so this one's may not be real."]}, "run_times": {"this_property": ["Our DFT code, r²SCAN single point with Bader charges (20 atoms, 264 k-points, spin-polarised): 2.0 min on 16 vCPUs (Intel Xeon)."]}}